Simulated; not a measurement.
{"formula": "Ca3CrTa3N8", "space_group": "R-3m", "property": "refractive index and optical absorption", "method": {"name": "r²SCAN by independent particles, moved to HSE06's gap, without excitons, local fields, phonons or spin–orbit coupling", "program": "dft", "known_error": "We have no test on magnets, and in our tests on 54 other crystals with direct gaps over 1.2 eV, it missed the refractive index measured below the gap by 3% on average."}, "notes": ["Spin–orbit coupling, which is left out, may change the gap and this spectrum.", "HSE06 can open a false gap in a magnetic chalcogenide, pnictide or intermetallic compound of V, Cr, Fe, Co or Ni that is really a metal, or make a real gap far too wide: in one of our tests three times the measured one.", "The onsets share the error of HSE06's gap. In our tests on 44 magnetic insulators of 3d metals, HSE06 missed the measured gap, mostly an edge of absorption, by 0.7 eV on average, and was usually too wide.", "The remaining notes are on the crystal's structure and ground state.", "r²SCAN can choose the wrong magnetic order, or give one to a crystal that really has none."], "caution": "Some of these results are doubtful; see the notes after them.", "values": {"refractive_index_at_long_wavelengths": 3.07, "electronic_permittivity": 9.45, "refractive_index_at_589_nm": 3.08, "refractive_index_at_589_nm_by_polarisation": {"across c": 3.18, "along c": 2.87}, "birefringence_at_long_wavelengths": 0.561, "birefringence_at_589_nm": 0.327, "abbe_number": null, "onset_of_direct_absorption_at_1_per_μm_eV": 1.18, "onset_above_band_gap_eV": 0.0, "onset_of_direct_absorption_at_10_per_μm_eV": 1.66, "direct_absorption_at_589_nm_per_μm": 13, "efficiency_of_an_ideal_solar_cell_0.5_μm_thick_by_direct_absorption_percent": 33.0}, "structure": {"cell": {"a": 6.228, "c": 16.656}, "sites": [["Ca", "9d", 0.5, 0, 0.5], ["Cr", "3a", 0, 0, 0], ["Ta", "9e", 0.5, 0, 0], ["N", "6c", 0, 0, 0.2622], ["N", "18h", 0.165, 0.835, 0.6013]], "relaxed_in": "r²SCAN", "starting_structure": "a calculated one from the Alexandria database"}, "ground_state": {"method": "r²SCAN", "program": "dft", "energy_above_hull_meV_per_atom": 55, "magnetic_order": "antiferromagnetic"}, "notes_on_the_results": {"notes": ["Every transition is moved up by 0.76 eV, which makes the least direct gap 1.17 eV, as in HSE06. That is also its band gap.", "The transition across r²SCAN's least direct gap is weak: its Kane energy 2|p|²/m is 0.29 eV, as a mean over polarisations (0.44 across c and 0.00 along c). The first transition at that point whose mean Kane energy is 1 eV or more lies 1.54 eV higher.", "Some polarisation reaches 1 per μm at 1.17 eV, and at 1.45 eV all of them do, a spread of 0.28 eV. By axis, it is first reached at 1.17 eV across c and 1.44 eV along c.", "Up to 8 eV, the mean ε₂, smoothed by 0.1 eV, has peaks of 8.0 at 4.0 eV and 6.5 at 6.4 eV.", "Light of 589 nm lies above the direct gap, so the index there is the real part of a complex one, which we haven't tested and which can change fast with the wavelength. The mean index rises by 0.0740 from 656 to 486 nm, for an Abbe number of 28.1, which doesn't count, since the crystal absorbs at or near those wavelengths.", "Sunlight (AM1.5G) offers 41.4 mA/cm² above the band gap of 1.17 eV, of which a film 500 nm thick on a mirror, with no reflection at its front, absorbs 40.9. With only the radiative loss of a perfect absorber with that gap, a film's efficiency would be 33.0%. That is as uncertain as the absorption near the edge.", "The shift exceeds the gap that it corrects, so the strength of the absorption near the edge is uncertain. Where that absorption is strong, the index is uncertain too, even at long wavelengths. In a magnet one shift for all transitions is crude, and those within an ion's own shell, which colour many such crystals, are missing.", "The order of its spins splits polarisations that the given structure makes alike, so the spread of the onsets is unsure, and the birefringence may owe something to that order.", "The remaining notes are on the crystal's structure and ground state.", "Calculated moments can open a gap as narrow as this crystal's in one that is really a metal, as r²SCAN's do in TaSe₂, though a real gap may also be wider."]}, "run_times": {"this_property": ["HSE06 single point with band energies (30 atoms, 24 k-points, bands at 5 k-points, spin-polarised): 94 s on 16 vCPUs (AMD EPYC).", "r²SCAN single point with independent-particle optics (30 atoms, 224 k-points, 277 bands, k·p interpolation between the k-points, spin-polarised): 5.8 min on 16 vCPUs (AMD EPYC).", "r²SCAN single point with independent-particle optics (30 atoms, 224 k-points, 1 k-point for the optics, 105 empty bands, spin-polarised): 73 s on 16 vCPUs (AMD EPYC).", "Together these used 2.3 vCPU-hours."]}}